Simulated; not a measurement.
{"material": "amorphous InGaZnO₄", "defect": "Se in place of In", "method": "These results are calculated by density functional theory, in the hybrid HSE06 unless a key names another functional. The film is modelled by 6 periodic cells, with no surface, which were chosen from 8 for a low energy and a wide gap. First the learned potential PET-MAD-S 1.6 quenched them from the melt at about 60 K/ps, with springs to keep hot anions from pairing. r²SCAN then aged each by keeping whichever of over 100 local disturbances lowered it, and r²SCAN+rVV10 relaxed it to zero stress. Plain r²SCAN then relaxed its atoms once more. Each site is a random In atom of a cell. The film only relaxes about the defect, and isn't melted or annealed with it, so an impurity that was there during growth may be bonded otherwise. Our plane-wave PAW DFT code relaxed each charge at fixed volume and spin, first in r²SCAN (500 eV) from distorted starts and from the neighbouring charges' structures, and then in HSE06 (450 eV) from the best of those, and at some sites also from the bond that two holes make in the cell with nothing added, at the k-point (¼, ¼, ¼), with Γ too for the band edges. Spin–orbit coupling and zero-point motion are left out. Charged cells have Kumagai and Oba's correction, and vertical levels that of Gake et al., both in our own code, with the film's dielectric constants from perturbation theory in r²SCAN, at Γ in one to three of its cells. A carrier that is trapped away from the defect gets a point charge of its own, even in a neutral cell. Where such a neutral has one pair and no spin, the defect's point charge is shifted by the dipole of the ions' moves. With a distant carrier the correction is rough, and can be off by more than the error stated below.", "known_error": "In our tests, mostly on vacancies, H and main-group guests in oxides and nitrides, a site's thermodynamic level in HSE06 moved by 0.05 eV in VASP at the same structures (root mean square), by 0.2 in a cell four times as large, and by 0.2 with 60% more starts, which moved a mean of six sites by 0.1. Most hardly moved, and a few by 1 eV or more. Those starts moved HSE06's vertical levels by 0.4 eV, and formation energies in both HSE06 and r²SCAN by 0.2, apart from two sites in Si₃N₄. Where we compared them, HSE06's gaps of such cells lay from about 1.5 eV under measured ones (SiO₂ and AlN) to about 1 over (Nb₂O₅), so whether a level near an edge is in a real film's gap isn't settled.", "check_against_measurements": "In HSE06, eleven vertical levels in amorphous oxides were 0.9 eV from measured absorption, photoemission and detrapping energies (root mean square), which misses our bar of 0.6, though an absorption also has the attraction that these leave out. The error in a change was 1.2 eV, against 2.1 for predicting none. HSE06's thermodynamic levels in two silicate glasses failed against redox potentials in melts: under 80% of pairs were in order, and changes were worse than predicting none. A melt compensates each charge and these cells don't, and the errors follow the defect's charge, by about 1 eV for each unit.", "definitions": "A level is the Fermi level at which two relaxed charges are equal in energy, whatever barrier lies between them. A vertical level keeps the atoms of its first charge, and has no attraction between electron and hole. Each method's edges are its own highest filled and lowest empty levels of the same cell with nothing added. They can be tail states, and they and the film's own traps can lie on the miscoordinated atoms that a fast quench leaves. U is the level at which a charge gains an electron less that at which it loses one. It is given only at sites where every carrier is on or beside the defect, and the spin on the Se changes in both steps with no bond between anions made or broken, so its mean needn't be the difference of the mean levels. A carrier counts as spread if under about half of it lies in a sphere of 15 atoms' volume. So small a cell can't hold a shallow, hydrogen-like state. A state with no unpaired electron is spin-restricted. Some vertical levels' final states were also tried with two unpaired electrons, of parallel or opposed spins, and the lowest that is on or beside the defect counts. Each method has its own state of each charge, which is the lowest that it found before any correction, except that one with a spread carrier has to be 0.7 eV lower to count, and one with a carrier trapped elsewhere 0.5 eV. Charges that weren't tried can be lower, as the film itself can trap further carriers. A bond is any contact within 0.45 Å of the covalent radii's sum that no third atom bridges at over 80°. But two cations, or two anions, that have two N or O neighbours in common count as bonded only if they share a filled orbital near the gap. Formation energies have the Fermi level at the method's own valence edge, and exchange atoms with trigonal Se and tetragonal In. They leave out what the glass itself gained, where undoing the defect shows a gain. If the Se held all the change, its formal valence would be the charge plus 3. An atom's spin or share is that in its Voronoi cell. Where a state lists contacts between the film's cations, two that have an N or O neighbour in common appear only if they share a filled orbital near the gap. A real bond can be missing from that list.", "charges_tried": ["+3", "+2", "+1", "0"], "site": "6 of 6", "place_angstrom": [0.25, 2.29, 8.01], "bonds_of_the_In_that_was_there_in_r2scan": "O at 2.11, O at 2.11, O at 2.13, O at 2.21, O at 2.24 Å", "the_host_cells_atoms_by_number_of_bonds_in_r2scan": {"Ga": {"4": 10, "5": 4, "6": 1}, "In": {"5": 8, "6": 7}, "O": {"3": 29, "4": 31}, "Zn": {"3": 1, "4": 10, "5": 4}}, "structure_before_relaxing_made_from_the_r2scan_host": {"lattice_angstrom": [[10.852, 0.009, 0.116], [0.005, 11.096, 0.023], [0.115, 0.02, 10.898]], "positions_angstrom": {"Ga1": [1.98, 8.16, 0.97], "Ga2": [5.51, 4.21, 3.62], "Ga3": [10.78, 1.68, 2.45], "Ga4": [3.16, 4.22, 8.77], "Ga5": [2.85, 0.72, 4.8], "Ga6": [7.01, 8.14, 6.9], "Ga7": [9.15, 3.21, 10.74], "Ga8": [-0.01, 5.17, 2.72], "Ga9": [3.76, 7.09, 9.47], "Ga10": [5.55, 5.18, 7.57], "Ga11": [4.86, 7.73, 2.02], "Ga12": [4.9, 6.99, 5.09], "Ga13": [1.64, 10.48, 9.37], "Ga14": [3.97, 1.52, 7.95], "Ga15": [0.06, 2.41, 5.04], "In16": [0.74, 5.44, 10.12], "In17": [9.33, 0.13, 10.84], "In18": [3.83, 9.48, 6.91], "In19": [6.89, 8.58, 10.39], "In20": [1.81, 6.89, 6.87], "In21": [9.7, 8.4, 8.48], "In22": [9.42, 7.43, 0.89], "In23": [10.63, 9.72, 3.07], "In24": [7.03, 9.74, 2.78], "In25": [8.84, 0.07, 5.67], "In26": [7.78, 1.88, 2.81], "In27": [2.65, 11.22, 1.82], "In28": [6.36, 1.34, 10.68], "In29": [6.59, 5.05, 0.94], "O30": [7.24, 0.03, 4.24], "O31": [2.4, 2.44, 8.46], "O32": [6.36, 2.83, 1.26], "O33": [9.89, 6.07, 4.13], "O34": [5.69, 9.21, 1.35], "O35": [6.45, 10.56, 9.72], "O36": [4.61, 5.48, 9.2], "O37": [4.25, 0.77, 0.54], "O38": [7.52, 0.29, 1.38], "O39": [4.84, 8.38, 10.06], "O40": [3.23, 7.75, 5.34], "O41": [2.32, 6.85, 10.66], "O42": [8.4, 1.73, 9.76], "O43": [2.53, 4.11, 10.57], "O44": [-0.14, 0.96, 6.41], "O45": [4.26, 1.05, 6.19], "O46": [8.71, 8.5, 2.8], "O47": [10.74, 3.49, 9.83], "O48": [7.59, 7.55, 8.59], "O49": [2.96, 8.03, 8.11], "O50": [9.97, 6.67, 9.68], "O51": [7.92, 4.44, 10.33], "O52": [2.38, 10.36, 5.8], "O53": [7.41, 1.24, 6.77], "O54": [4.79, 6.08, 1.21], "O55": [9.07, 9.21, 10.45], "O56": [1.63, 5.49, 5.31], "O57": [1.62, 2.02, 1.53], "O58": [10.26, 9.62, 5.09], "O59": [10.41, 0.04, 1.59], "O60": [4.02, 0.57, 3.37], "O61": [1.85, 5.41, 2.53], "O62": [0.33, 8.14, 1.71], "O63": [2.05, 2.44, 4.96], "O64": [2.31, 9.88, 11.06], "O65": [9.35, 2.55, 1.52], "O66": [4.03, 3.65, 2.54], "O67": [5.84, 9.59, 6.77], "O68": [3.09, 8.12, 2.42], "O69": [3.36, 10.88, 8.65], "O70": [6.24, 2.58, 4.07], "O71": [5.53, 6.85, 6.8], "O72": [7.85, 7.39, 5.49], "O73": [10.42, 3.55, 6.54], "O74": [10.58, 7.14, 6.85], "O75": [5.79, 7.75, 3.66], "O76": [4.19, 3.95, 7.16], "O77": [1.3, 11.23, 3.43], "O78": [8.48, 9.68, 7.24], "O79": [10.24, 5.44, 1.14], "O80": [9.61, 1.44, 4.08], "O81": [7.25, 4.56, 7.67], "O82": [7.41, 6.98, 0.69], "O83": [0.5, 0.83, 9.68], "O84": [4.46, 5.23, 4.71], "O85": [0.61, 9.52, 8.22], "O86": [7.01, 5.08, 3.0], "O87": [1.76, 5.32, 8.25], "O88": [5.48, 2.07, 8.86], "O89": [0.21, 3.41, 3.37], "Zn90": [6.93, 10.81, 7.91], "Zn91": [4.45, 10.25, 10.31], "Zn92": [3.23, 5.01, 1.14], "Zn93": [7.74, 6.73, 3.68], "Zn94": [10.51, 5.32, 5.87], "Zn95": [1.59, 2.38, 10.54], "Zn96": [7.19, 2.69, 8.01], "Zn97": [9.67, 7.8, 5.23], "Zn98": [2.2, 3.36, 3.05], "Zn99": [2.99, 4.13, 5.66], "Zn100": [5.96, 1.13, 5.34], "Zn101": [0.63, 10.22, 6.4], "Zn102": [4.82, 1.91, 2.2], "Zn103": [8.26, 5.74, 8.96], "Zn104": [2.43, 6.71, 3.83], "Se105": [0.25, 2.29, 8.01]}}, "gap_in_hse06_ev": 2.77, "gap_in_r2scan_ev": 1.54, "levels": [{"charges": "+3/+2", "above_valence_edge_in_hse06_ev": 1.41, "below_conduction_edge_in_hse06_ev": 1.35, "above_valence_edge_in_r2scan_ev": 0.19, "notes_on_hse06": ["Here a carrier lies mainly on the film's atoms beyond the defect's first neighbours at charge +3 and +2, in a trap that the film has anyway or that the defect made."]}, {"charges": "+2/+1", "above_valence_edge_in_hse06_ev": 0.35, "below_conduction_edge_in_hse06_ev": 2.42, "above_valence_edge_in_r2scan_ev": -0.35, "notes_on_hse06": ["Here a carrier lies mainly on the film's atoms beyond the defect's first neighbours at charge +2, in a trap that the film has anyway or that the defect made."]}, {"charges": "+1/0", "above_valence_edge_in_hse06_ev": 3.5, "below_conduction_edge_in_hse06_ev": -0.74, "above_valence_edge_in_r2scan_ev": 2.37, "notes_on_hse06": ["Here it lies above the conduction edge, so charge 0 is at best metastable."]}, {"charges": "+3/+1", "above_valence_edge_in_hse06_ev": 0.88, "below_conduction_edge_in_hse06_ev": 1.88, "above_valence_edge_in_r2scan_ev": -0.08, "notes_on_hse06": ["Here a carrier lies mainly on the film's atoms beyond the defect's first neighbours at charge +3, in a trap that the film has anyway or that the defect made."]}], "vertical_levels": [{"from_charge": "0", "to_charge": "+1", "above_valence_edge_in_hse06_ev": 0.38, "below_conduction_edge_in_hse06_ev": 2.39}], "states_in_hse06": [{"charge": "+3", "unpaired_electrons": 0, "carriers": "some trapped elsewhere in the film", "lowest_of_the_charges_tried_at_fermi_levels": "below 0.88 eV", "formation_energy_in_r2scan_ev": 1.8, "correction_included_in_hse06_ev": 0.74, "bonds_of_the_added_Se": "O at 1.68, O at 1.74, O at 1.77 Å", "new_bonds_between_anions": ["O57–O77 at 1.45 Å"], "trapped_pairs": [{"what": "two holes, in a new bond", "mainly_on": [{"atom": "O57", "from_the_added_atom_angstrom": 4.1, "bonds": "O at 1.45, Ga at 1.86, Zn at 2.05 Å"}, {"atom": "O77", "from_the_added_atom_angstrom": 5.1, "bonds": "O at 1.45, In at 2.23, In at 2.33 Å"}]}], "other_minima": [{"uncorrected_energy_over_this_in_hse06_ev": 0.6, "unpaired_electrons": 0, "carriers": "on or beside the defect"}, {"uncorrected_energy_over_this_in_hse06_ev": 0.76, "unpaired_electrons": 0}, {"uncorrected_energy_over_this_in_hse06_ev": 1.3, "unpaired_electrons": 2}, {"uncorrected_energy_over_this_in_hse06_ev": 1.78, "unpaired_electrons": 2}, {"uncorrected_energy_over_this_in_hse06_ev": 1.88, "unpaired_electrons": 0, "carriers": "on or beside the defect"}, {"uncorrected_energy_over_this_in_hse06_ev": 2.5, "unpaired_electrons": 0}], "unpaired_electrons_tried_in_either_method": [0, 2], "starts": {"HSE06": 7, "r²SCAN": 17}, "largest_force_ev_per_angstrom": 0.011, "relaxed_positions_of_atoms_that_moved_over_0.15_angstrom": {"Ga1": [1.78, 8.35, 0.69], "Ga2": [5.79, 4.27, 3.85], "Ga3": [10.89, 2.31, 2.75], "Ga4": [3.35, 4.22, 9.3], "Ga5": [3.04, 1.01, 5.04], "Ga7": [8.97, 3.35, 11.3], "Ga8": [0.16, 5.46, 2.78], "Ga9": [3.88, 7.14, 9.67], "Ga10": [5.55, 5.13, 7.42], "Ga11": [4.93, 7.97, 1.72], "Ga12": [4.94, 6.86, 5.21], "Ga13": [1.53, 10.43, 9.02], "Ga14": [4.07, 1.74, 7.9], "Ga15": [0.01, 2.17, 5.58], "In16": [0.75, 5.35, 10.27], "In17": [8.93, 0.09, 10.64], "In19": [6.97, 8.69, 10.14], "In20": [1.79, 6.82, 7.08], "In22": [9.26, 7.4, 0.78], "In23": [10.38, 9.84, 2.75], "In24": [6.94, 9.15, 3.5], "In25": [8.92, -0.1, 5.75], "In26": [8.05, 1.51, 2.8], "In27": [3.61, 10.66, 2.11], "In28": [5.99, 1.68, 10.61], "In29": [6.24, 5.22, 0.78], "O30": [7.42, -0.05, 4.17], "O31": [2.78, 2.38, 9.1], "O32": [5.21, 3.32, 0.75], "O34": [5.58, 9.7, 1.94], "O35": [6.97, 10.76, 9.91], "O36": [4.73, 5.54, 9.27], "O37": [4.03, 0.74, 0.4], "O38": [7.73, 1.78, 0.59], "O39": [4.86, 8.58, 10.36], "O40": [3.21, 7.62, 5.47], "O42": [9.02, 1.79, 8.95], "O43": [2.47, 4.1, 11.04], "O44": [-0.22, 0.68, 6.64], "O45": [4.45, 1.27, 6.15], "O46": [8.65, 8.27, 2.72], "O47": [10.6, 3.22, 10.28], "O49": [3.11, 7.94, 8.17], "O51": [7.92, 4.56, 10.55], "O52": [2.58, 10.36, 5.39], "O53": [7.56, 1.3, 6.53], "O54": [4.53, 6.36, 1.02], "O55": [9.19, 9.15, 10.34], "O56": [1.63, 5.21, 5.72], "O57": [1.23, 1.3, 1.61], "O58": [10.38, 9.6, 4.81], "O59": [9.25, 0.09, 1.77], "O60": [3.88, 1.06, 3.41], "O61": [1.9, 6.12, 2.86], "O62": [0.2, 8.28, 1.51], "O63": [1.87, 2.36, 5.54], "O64": [2.2, 9.88, 10.62], "O65": [9.33, 3.06, 2.13], "O66": [4.02, 4.18, 3.15], "O67": [5.83, 9.73, 6.95], "O68": [3.06, 8.64, 2.08], "O69": [3.23, 10.93, 8.31], "O70": [6.36, 2.5, 3.67], "O71": [5.55, 7.02, 6.94], "O72": [7.65, 7.83, 5.17], "O73": [9.92, 3.5, 6.53], "O75": [5.33, 7.67, 3.62], "O76": [4.16, 3.77, 7.53], "O77": [1.44, 11.12, 2.29], "O78": [8.51, 9.54, 7.18], "O79": [10.29, 5.56, 1.23], "O80": [10.05, 1.45, 4.17], "O82": [7.12, 7.21, 0.66], "O83": [0.24, 0.64, 9.66], "O84": [5.31, 5.05, 5.41], "O85": [0.71, 9.32, 7.86], "O86": [6.93, 5.19, 2.8], "O87": [1.84, 5.08, 8.45], "O88": [5.71, 1.63, 8.63], "O89": [0.8, 3.79, 3.29], "Zn90": [6.76, 11.19, 7.94], "Zn91": [4.09, 10.32, 10.02], "Zn92": [3.11, 5.19, 1.55], "Zn93": [8.05, 6.48, 3.58], "Zn95": [2.57, 2.05, 11.03], "Zn96": [8.11, 2.98, 7.25], "Zn98": [2.42, 4.44, 4.15], "Zn99": [2.32, 3.82, 6.84], "Zn100": [6.12, 1.26, 5.21], "Zn101": [0.81, 10.19, 6.1], "Zn102": [4.6, 2.47, 2.36], "Zn104": [2.59, 7.66, 3.7], "Se105": [-0.19, 2.09, 8.8]}}, {"charge": "+2", "unpaired_electrons": 1, "carriers": "some trapped elsewhere in the film", "formation_energy_in_r2scan_ev": 1.99, "correction_included_in_hse06_ev": 0.37, "bonds_of_the_added_Se": "O at 1.68, O at 1.72, O at 1.76 Å", "atoms_with_most_spin": [{"atom": "O56", "spin": 0.61, "from_the_added_atom_angstrom": 4.9, "bonds": "Zn at 1.97, Zn at 2.08, Zn at 2.14, In at 2.20 Å"}, {"atom": "O73", "spin": 0.3, "from_the_added_atom_angstrom": 2.9, "bonds": "Zn at 1.85, Ga at 1.87, Zn at 2.02 Å"}], "other_minima": [{"uncorrected_energy_over_this_in_hse06_ev": 0.28, "unpaired_electrons": 1}, {"uncorrected_energy_over_this_in_hse06_ev": 0.64, "unpaired_electrons": 1}, {"uncorrected_energy_over_this_in_hse06_ev": 0.69, "unpaired_electrons": 1}, {"uncorrected_energy_over_this_in_hse06_ev": 1.58, "unpaired_electrons": 1, "carriers": "some spread over the cell"}, {"uncorrected_energy_over_this_in_hse06_ev": 3.39, "unpaired_electrons": 1, "carriers": "some spread over the cell"}], "unpaired_electrons_tried_in_either_method": [1], "starts": {"HSE06": 7, "r²SCAN": 31}, "largest_force_ev_per_angstrom": 0.041, "relaxed_positions_of_atoms_that_moved_over_0.15_angstrom": {"Ga1": [1.78, 8.35, 0.63], "Ga2": [5.72, 4.08, 3.89], "Ga3": [11.12, 1.87, 2.5], "Ga4": [3.42, 4.47, 8.95], "Ga5": [3.08, 0.83, 4.88], "Ga6": [7.02, 8.34, 6.83], "Ga7": [9.26, 3.64, 11.43], "Ga9": [3.75, 7.35, 9.36], "Ga10": [5.61, 5.37, 7.26], "Ga11": [4.75, 8.1, 1.86], "Ga13": [1.66, 10.57, 9.14], "Ga14": [4.19, 1.98, 7.74], "Ga15": [0.05, 2.19, 5.26], "In17": [8.35, -0.09, 11.06], "In18": [3.94, 9.71, 6.94], "In19": [6.8, 8.5, 10.23], "In22": [9.28, 7.3, 0.79], "In23": [10.35, 9.62, 2.83], "In24": [7.14, 9.22, 3.23], "In25": [8.99, -0.03, 5.7], "In26": [7.96, 1.44, 2.95], "In27": [2.66, 11.07, 1.69], "In28": [5.99, 2.19, 10.68], "In29": [6.17, 5.2, 0.91], "O30": [7.31, -0.19, 4.37], "O31": [2.65, 2.63, 8.57], "O32": [4.81, 3.61, 0.76], "O33": [9.79, 5.88, 4.26], "O34": [6.15, 9.14, 1.37], "O35": [6.67, 10.59, 9.8], "O36": [4.72, 5.81, 9.1], "O37": [3.96, 0.98, 0.21], "O38": [7.0, 1.25, 1.13], "O39": [4.7, 8.66, 10.16], "O40": [3.02, 7.2, 5.08], "O41": [2.19, 7.04, 10.37], "O42": [9.0, 1.31, 9.52], "O43": [2.48, 4.32, 10.62], "O44": [-0.12, 0.77, 6.47], "O45": [4.42, 1.13, 6.14], "O46": [8.65, 7.87, 2.7], "O47": [10.49, 3.44, 9.96], "O48": [7.63, 7.58, 8.44], "O49": [2.99, 8.12, 7.87], "O51": [7.64, 3.93, 10.66], "O52": [2.57, 10.26, 5.5], "O53": [7.62, 1.33, 6.72], "O54": [4.5, 6.41, 1.27], "O56": [1.54, 5.07, 5.54], "O57": [1.93, 2.12, 1.52], "O58": [10.39, 9.48, 4.9], "O59": [8.7, -0.51, 2.14], "O60": [3.82, 0.75, 3.22], "O61": [1.71, 5.69, 2.61], "O62": [0.25, 8.07, 1.55], "O63": [1.98, 2.27, 5.29], "O64": [2.03, 10.05, 10.86], "O65": [9.54, 2.23, 1.6], "O66": [3.96, 3.99, 3.25], "O67": [5.92, 9.85, 6.88], "O68": [2.96, 8.72, 2.07], "O69": [3.35, 11.04, 8.49], "O70": [6.48, 2.45, 4.03], "O71": [5.42, 7.21, 6.8], "O72": [7.69, 7.77, 5.18], "O73": [10.68, 3.58, 6.63], "O75": [5.36, 8.02, 3.65], "O76": [4.36, 3.93, 7.36], "O77": [0.82, 11.17, 2.66], "O79": [10.06, 5.16, 1.22], "O80": [9.69, 1.43, 4.21], "O81": [7.29, 4.74, 7.75], "O82": [7.37, 6.64, 0.08], "O83": [0.71, 1.03, 9.77], "O84": [5.58, 5.27, 5.27], "O86": [6.93, 5.0, 2.82], "O88": [5.78, 1.93, 8.68], "O89": [0.41, 3.41, 3.49], "Zn90": [7.1, 11.02, 8.0], "Zn91": [4.64, 10.61, 10.02], "Zn92": [3.18, 4.99, 1.38], "Zn93": [7.88, 6.33, 3.76], "Zn94": [10.29, 5.28, 6.02], "Zn95": [2.41, 2.27, 10.54], "Zn96": [7.25, 2.89, 7.67], "Zn98": [2.27, 3.97, 4.08], "Zn99": [1.81, 3.59, 6.97], "Zn100": [6.16, 1.06, 5.35], "Zn101": [0.8, 10.18, 6.21], "Zn102": [3.98, 2.37, 2.13], "Zn103": [8.05, 5.74, 9.23], "Zn104": [2.33, 7.33, 3.33], "Se105": [-0.41, 1.97, 8.86]}}, {"charge": "+1", "unpaired_electrons": 0, "carriers": "on or beside the defect", "lowest_of_the_charges_tried_at_fermi_levels": "above 0.88 eV", "formation_energy_in_r2scan_ev": 1.65, "correction_included_in_hse06_ev": 0.05, "bonds_of_the_added_Se": "O at 1.68, O at 1.73, O at 1.77 Å", "other_minima": [{"uncorrected_energy_over_this_in_hse06_ev": 0.42, "unpaired_electrons": 0}, {"uncorrected_energy_over_this_in_hse06_ev": 0.57, "unpaired_electrons": 0}], "unpaired_electrons_tried_in_either_method": [0, 2], "starts": {"HSE06": 4, "r²SCAN": 36}, "largest_force_ev_per_angstrom": 0.01, "relaxed_positions_of_atoms_that_moved_over_0.15_angstrom": {"Ga1": [1.79, 8.33, 0.69], "Ga2": [5.71, 4.1, 3.89], "Ga3": [11.15, 1.9, 2.56], "Ga4": [3.38, 4.46, 8.94], "Ga5": [3.0, 0.85, 4.91], "Ga6": [7.02, 8.33, 6.85], "Ga7": [9.28, 3.64, 11.44], "Ga9": [3.73, 7.32, 9.39], "Ga10": [5.61, 5.36, 7.28], "Ga11": [4.77, 8.09, 1.84], "Ga13": [1.66, 10.53, 9.17], "Ga14": [4.18, 2.05, 7.7], "Ga15": [-0.04, 2.18, 5.38], "In17": [8.36, -0.08, 11.03], "In18": [3.88, 9.63, 6.91], "In19": [6.8, 8.5, 10.22], "In20": [1.85, 6.81, 6.73], "In22": [9.27, 7.32, 0.79], "In23": [10.35, 9.65, 2.85], "In24": [7.14, 9.22, 3.21], "In25": [8.94, -0.06, 5.7], "In26": [7.98, 1.45, 2.94], "In27": [2.66, 11.07, 1.71], "In28": [5.91, 2.13, 10.68], "In29": [6.19, 5.17, 0.91], "O30": [7.28, -0.19, 4.35], "O31": [2.63, 2.63, 8.55], "O32": [4.84, 3.57, 0.83], "O33": [9.81, 5.9, 4.26], "O34": [6.15, 9.17, 1.36], "O35": [6.65, 10.6, 9.79], "O36": [4.7, 5.78, 9.13], "O37": [3.95, 0.95, 0.2], "O38": [7.05, 1.29, 1.09], "O39": [4.7, 8.62, 10.18], "O40": [3.14, 7.43, 5.14], "O41": [2.2, 7.02, 10.44], "O42": [9.02, 1.33, 9.49], "O43": [2.5, 4.29, 10.65], "O44": [-0.2, 0.7, 6.52], "O45": [4.39, 1.18, 6.12], "O46": [8.64, 7.87, 2.7], "O47": [10.53, 3.41, 10.0], "O49": [2.96, 8.07, 7.9], "O51": [7.69, 3.97, 10.65], "O52": [2.51, 10.28, 5.52], "O53": [7.56, 1.31, 6.69], "O54": [4.53, 6.39, 1.27], "O56": [1.56, 5.1, 5.6], "O57": [1.94, 2.11, 1.53], "O58": [10.35, 9.47, 4.91], "O59": [8.7, -0.49, 2.12], "O60": [3.78, 0.77, 3.26], "O61": [1.73, 5.81, 2.57], "O62": [0.21, 8.12, 1.53], "O63": [1.88, 2.26, 5.34], "O64": [2.06, 10.02, 10.88], "O65": [9.56, 2.25, 1.64], "O66": [3.93, 4.02, 3.3], "O67": [5.88, 9.83, 6.86], "O68": [2.99, 8.73, 2.1], "O69": [3.33, 10.97, 8.47], "O70": [6.46, 2.45, 3.99], "O71": [5.44, 7.21, 6.84], "O72": [7.69, 7.76, 5.2], "O73": [10.42, 3.49, 6.73], "O75": [5.43, 7.98, 3.61], "O76": [4.36, 3.96, 7.36], "O77": [0.83, 11.19, 2.69], "O79": [10.1, 5.17, 1.22], "O80": [9.69, 1.44, 4.22], "O81": [7.28, 4.72, 7.78], "O82": [7.37, 6.66, 0.11], "O83": [0.72, 0.99, 9.84], "O84": [5.6, 5.27, 5.28], "O86": [6.94, 4.99, 2.83], "O88": [5.76, 1.95, 8.66], "O89": [0.45, 3.46, 3.48], "Zn90": [7.02, 11.03, 7.98], "Zn91": [4.59, 10.57, 9.98], "Zn92": [3.17, 5.01, 1.41], "Zn93": [7.9, 6.34, 3.76], "Zn94": [10.38, 5.21, 5.99], "Zn95": [2.4, 2.25, 10.54], "Zn96": [7.31, 2.88, 7.66], "Zn98": [2.28, 4.0, 4.23], "Zn99": [1.57, 3.65, 7.02], "Zn100": [6.11, 1.06, 5.31], "Zn101": [0.75, 10.15, 6.25], "Zn102": [3.92, 2.41, 2.19], "Zn103": [8.07, 5.71, 9.27], "Zn104": [2.41, 7.34, 3.43], "Se105": [-0.35, 1.94, 8.88]}}, {"charge": "0", "unpaired_electrons": 1, "carriers": "on or beside the defect", "formation_energy_in_r2scan_ev": 4.02, "bonds_of_the_added_Se": "O at 1.74, O at 1.76 Å", "atoms_with_most_spin": [{"atom": "Se105", "spin": 0.58}, {"atom": "O44", "spin": 0.12, "from_the_added_atom_angstrom": 1.7, "bonds": "Se at 1.74, Zn at 2.11, In at 2.29 Å"}], "other_minima": [{"uncorrected_energy_over_this_in_hse06_ev": -0.07, "unpaired_electrons": 1, "carriers": "some spread over the cell"}, {"uncorrected_energy_over_this_in_hse06_ev": 0.39, "unpaired_electrons": 1}], "unpaired_electrons_tried_in_either_method": [1], "starts": {"HSE06": 3, "r²SCAN": 28}, "largest_force_ev_per_angstrom": 0.04, "relaxed_positions_of_atoms_that_moved_over_0.15_angstrom": {"Ga1": [1.89, 8.33, 0.75], "Ga2": [5.67, 4.21, 3.93], "Ga3": [10.93, 1.74, 2.3], "Ga4": [3.43, 4.35, 8.94], "Ga7": [9.21, 3.25, 10.89], "Ga9": [3.74, 7.28, 9.28], "Ga10": [5.58, 5.29, 7.28], "Ga13": [1.59, 10.5, 9.2], "Ga14": [4.07, 1.78, 7.85], "In17": [8.95, -0.07, 10.93], "In18": [3.91, 9.71, 6.97], "In20": [1.9, 6.73, 6.69], "In25": [8.8, -0.08, 5.72], "In26": [7.9, 1.81, 2.96], "O30": [7.22, -0.12, 4.33], "O32": [6.07, 2.94, 1.28], "O34": [5.79, 9.12, 1.28], "O35": [6.96, 10.55, 9.94], "O36": [4.69, 5.74, 9.01], "O38": [7.34, 0.36, 1.59], "O39": [4.85, 8.59, 9.82], "O40": [3.08, 7.43, 5.04], "O41": [2.24, 7.07, 10.41], "O42": [8.4, 1.75, 10.09], "O43": [2.68, 4.26, 10.66], "O44": [-0.2, 0.74, 6.67], "O47": [10.78, 3.51, 9.99], "O49": [2.99, 8.05, 7.8], "O52": [2.45, 10.19, 5.6], "O55": [9.26, 9.05, 10.52], "O56": [1.59, 4.98, 5.57], "O57": [1.58, 1.88, 1.12], "O59": [10.14, 0.15, 1.59], "O61": [1.84, 5.54, 2.7], "O62": [0.44, 8.16, 1.85], "O63": [1.86, 2.23, 5.3], "O64": [2.13, 10.05, 10.93], "O65": [9.34, 2.75, 1.76], "O66": [4.01, 3.83, 3.08], "O67": [5.91, 9.8, 6.89], "O68": [3.13, 8.44, 2.11], "O71": [5.48, 7.17, 6.82], "O72": [7.84, 7.56, 5.45], "O76": [4.51, 3.69, 7.53], "O77": [1.22, 11.36, 3.26], "O80": [9.57, 1.35, 4.25], "O83": [0.22, 0.72, 9.36], "O84": [5.14, 5.19, 5.34], "O87": [1.9, 5.25, 8.24], "O88": [5.68, 1.64, 8.79], "O89": [0.42, 3.32, 3.35], "Zn90": [6.94, 11.0, 8.09], "Zn91": [4.38, 10.35, 10.22], "Zn92": [3.23, 4.84, 1.46], "Zn94": [10.38, 5.24, 5.87], "Zn95": [1.63, 2.54, 10.29], "Zn96": [7.04, 2.81, 7.89], "Zn98": [2.37, 3.99, 4.12], "Zn99": [1.55, 3.58, 7.0], "Zn101": [0.73, 9.98, 6.31], "Zn102": [4.81, 2.1, 2.48], "Zn104": [2.23, 7.27, 3.37], "Se105": [-0.45, 1.73, 8.08]}}]}